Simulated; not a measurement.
{"formula": "MgTi2W", "space_group": "P4/mmm", "property": "Bader charges", "method": {"name": "r²SCAN, with Bader's analysis of the density", "program": "our DFT code", "known_error": "In our tests on over 100 crystals, our DFT code's and VASP's mean charges of an element differed by 0.01 e in the median, and by about 0.3 e at most, in perchlorates, where our DFT code's match a calculation with all the electrons."}, "notes": ["A Bader charge is not an oxidation state: in a salt it's usually smaller, and in an alloy it also counts how the atoms share the space.", "Our own script averages the atoms' charges, and gives any maximum of the density on a bond between two like atoms of a non-metal or metalloid to those atoms.", "Electrons between the atoms, as in an electride, count as an atom's unless the density has a maximum there.", "The values leave out spin–orbit coupling."], "caution": "Some of these results are doubtful; see the notes after them.", "values": {"mean_charges_e": {"Mg": null, "Ti": 0.69, "W": -2.26}, "mean_basin_volumes_Å3": {"Mg": 8.2, "Ti": 15.2, "W": 29.3}, "electrons_outside_the_atoms_per_formula_unit": null}, "structure": {"cell": {"a": 3.245, "c": 6.746}, "sites": [["Mg", "1a", 0, 0, 0], ["Ti", "2h", 0.5, 0.5, 0.2881], ["W", "1b", 0, 0, 0.5]], "relaxed_in": "r²SCAN", "starting_structure": "a calculated one from the Alexandria database"}, "ground_state": {"method": "r²SCAN", "program": "our DFT code", "energy_above_hull_meV_per_atom": 84, "magnetic_order": "none"}, "notes_on_the_results": {"notes": ["The density has maxima away from the nuclei, whose 0.38 electrons per formula unit belong to no atom.", "Some are so faint that a small change of the density could remove them. Mg has +1.26 e with them and about +0.89 without, so its charge is not settled.", "The basins leave out 4% of the cell, where the density is under 0.001 electrons per bohr³ or belongs to no atom."]}, "run_times": {"this_property": ["Our DFT code, r²SCAN single point with Bader charges (4 atoms, 2,800 k-points): 25 s on 4 vCPUs (AMD EPYC)."]}}